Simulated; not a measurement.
{"property": "core-level binding energies and their shifts (XPS)", "surface": "amorphous Ta₂O₅ with 4.7 OH per nm²", "species": "The face's own top atoms, with nothing added.", "structure_from": "r²SCAN+rVV10 in our DFT code relaxed it.", "series": ["Core levels of hydroxylated amorphous oxides, changing the oxide"], "slab": "The slab was cut from a glass that the learned potential PET-MAD-S 1.6 quenched from the melt, and that r²SCAN+rVV10 relaxed to zero stress. Its lower part is held, and carries three split water molecules. That potential placed the water, and annealed the slab, and r²SCAN+rVV10 then chose among several forms. Here its cell has 66 O, 24 Ta and 12 H in all, on 1.27 nm². This is one patch of 1.3 nm² of one glass, whose sites differ from each other and from other patches'. The clean face is metastable, as a rearranged form of a slab of 102 atoms lies about 1.0 eV lower in r²SCAN+rVV10.", "definition": "A binding energy is the energy that takes one electron out of that atom's core shell, with the other electrons relaxed and the nuclei held, as in the main line of an X-ray photoelectron spectrum (XPS). It counts from the clean face's vacuum level, with the substrate's own lines held where they are on the clean face, as spectra are aligned in practice. A measured spectrum counts from the sample's Fermi level, and so lies several eV lower, so it's the distances between the lines here, the substrate's included, that compare with one. A shift is this line less the other, so that a positive one is a higher binding energy. Its initial-state part is the change in the depth of the shell's Kohn–Sham level without a hole, and its final-state part is the rest, which is negative where the hole is better screened. Satellites, multiplets and vibrations are left out.", "method": "Plane-wave PAW DFT in VASP 6.6.1, in r²SCAN, HSE06 and PBEsol, all on that one structure, with a cutoff of 450 eV, real-space projectors, Gaussian smearing of 0.05 eV, the Γ point, and the Coulomb kernel cut off across the vacuum. The PAW files are O, Ta_pv and H. Each energy is the difference of two self-consistent total energies, with and without the hole (ΔSCF). The hole is spherical and has no spin, and the rest of the core is frozen. The runs have no spin. The electron leaves the slab. Our own classical correction turns the thin slab, with a hole in every cell, into a thick solid with one hole. It treats the hole as a charge in a layered dielectric (after Komsa and Pasquarello, Phys. Rev. Lett. 110, 095505, 2013), whose permittivity is the slab's own answer to a field in r²SCAN. With a hole the bands' fillings are held, with few or no empty bands, so VASP's warnings of too few bands and of their order are expected. The energy is minimised until a step gains under 3 meV, or for at most 16 steps (twice, if those still gain over 30), in PBEsol from the ground state's orbitals, and then in each other functional from the last one's. That aims at the state which grows out of the ground state, though where the hole pulls an empty level down, electrons can drift into it. Charges are Bader's, from critic2, and count the hole's own. They're only a rough guide to a shift, since a hole makes its atom's basin swell, and the border between two atoms of one element moves easily. A bond here is a distance within about 0.4 Å of the sum of two covalent radii.", "scale": "The calculation gives only differences, so each functional is made to match one measured line of each element, which no shift depends on: O 1s at 539.9 eV in H2O gas (as given by Ozaki et al., 2016); Ta 4f7/2 at 21.6 eV from the Fermi level in tantalum (as given by the X-Ray Data Booklet), with HSE06 made to match r²SCAN on TaCl5 gas instead. ", "known_errors": "Our lab check was on OH, water and small molecules on oxides, half of them on TiO₂. r²SCAN missed 14 measured shifts between two lines of one element in one sample by 0.30 eV on average, or 11% of their mean size (HSE06 by 0.31 eV and PBEsol by 0.29 eV), and by 1.1 at most, and had the right sign in 14 of the 14 of 0.2 eV or more. It missed 4 distances between lines of unlike elements by 0.34 eV on average, or 0.16% (HSE06 by 0.26 eV and PBEsol by 0.53 eV), and by 0.5 at most. That met our own marks. It had no case like this one, with such a species on this sort of substrate, so these values' errors may be larger. A transition metal's own line in a compound is less sure: r²SCAN missed 6 measured shifts of Ti, Cr, Fe and Co between gases by 0.45 eV on average, or 18% (HSE06 by 0.30 eV). The scale of Ta is set in a metallic crystal, and carries over to other materials less well. On such scales r²SCAN's binding energies of gases were off from measurements by -0.1 to +0.1 eV for Sn, -1.2 to -0.3 eV for Ti, -1.1 to -0.3 eV for Cr, +0.3 to +0.4 eV for Fe and +0.2 to +0.9 eV for Co (at most 0.3%), and no other element was tested. A distance between such a line and another element's has that error too, and shifts between like compounds should be surer. On the molecules by which we chose the PAW files, r²SCAN's shifts differed on average from those of all-electron PySCF, whose whole core relaxes, by 0.03 eV for O (2%; 8 molecules; 0.05 eV in the final-state part alone) and 0.19 eV for Ta (6%; 3 molecules; 0.07 eV in the final-state part alone). In tests on a few insulators and semiconductors, a line moved by 0.03 eV on average and 0.16 at most with the holes twice as far apart, at the same coverage (21 holes, in PBEsol); by 0.03 eV on average and 0.10 at most with a thicker slab (9 holes, in PBEsol); by 0.01 eV on average and 0.08 at most with a finer k-mesh (15 holes, in PBEsol); by 0.03 eV on average and 0.13 at most with a cutoff of 600 eV and exact projectors (9 holes, in r²SCAN). Between our thin slabs of one compound, the distance of the substrate's own lines from each other varies by up to about 0.4 eV (0.7 in SrTiO₃). A line also depends on its structure: bonds 0.02 Å shorter moved one molecule's Hf 4f by 0.22 eV.", "substrate": {"about": "Its own lines are of a hole on one atom near the clean slab's middle, which is only 6 Å under its outermost atoms, moved by their initial-state shifts to the mean of that element's atoms there.", "binding_energy_eV": {"Ta 4f7/2": {"r²SCAN": 31.09, "HSE06": 31.19, "PBEsol": 30.48}, "O 1s": {"r²SCAN": 535.23, "HSE06": 535.32, "PBEsol": 535.34}}, "standard_deviation_of_those_atoms'_levels_in_r²SCAN_eV": {"Ta": 0.24, "O": 0.39}, "electronic_permittivity_in_the_slab's_middle_in_r²SCAN": 4.7}, "lines": [{"line": "O 1s", "atom": "O1", "which_is": "O bonded to H and Ta", "atoms_like_it_with_itself": 3, "bond_lengths_ang": {"H": [0.98], "Ta": [1.9]}, "hydrogen_bonds": ["donated to O, 1.95 Å from the H"], "height_over_the_clean_face's_outermost_heavy_atom_ang": -1.2, "binding_energy_eV": {"r²SCAN": 535.55, "HSE06": 535.56, "PBEsol": 535.56}, "shifts": [{"from": "the substrate's own line", "eV": {"r²SCAN": 0.32, "HSE06": 0.25, "PBEsol": 0.22}, "initial-state_part_in_r²SCAN_eV": -0.5, "final-state_part_in_r²SCAN_eV": 0.82}], "in_r²SCAN": {"bader_charge_without_and_with_the_hole_e": [-1.25, null], "range_of_the_like_atoms'_initial-state_shifts_from_this_one_eV": [-0.03, 0.51], "correction_for_the_hole's_images_already_included_eV": 2.36}}, {"line": "O 1s", "atom": "O2", "which_is": "O bonded to H and Ta", "atoms_like_it_with_itself": 1, "bond_lengths_ang": {"H": [0.96], "Ta": [1.89]}, "height_over_the_clean_face's_outermost_heavy_atom_ang": -0.3, "binding_energy_eV": {"r²SCAN": 537.35, "HSE06": 537.41, "PBEsol": 537.31}, "shifts": [{"from": "the substrate's own line", "eV": {"r²SCAN": 2.12, "HSE06": 2.09, "PBEsol": 1.97}, "initial-state_part_in_r²SCAN_eV": 0.83, "final-state_part_in_r²SCAN_eV": 1.29}], "in_r²SCAN": {"bader_charge_without_and_with_the_hole_e": [-1.22, -0.72], "correction_for_the_hole's_images_already_included_eV": 2.57}}, {"line": "Ta 4f7/2", "atom": "Ta3", "which_is": "Ta bonded to 5 O", "atoms_like_it_with_itself": 4, "bond_lengths_ang": {"O": [1.8, 1.87, 1.92, 1.99, 2.05]}, "height_over_the_clean_face's_outermost_heavy_atom_ang": -3.6, "binding_energy_eV": {"r²SCAN": 30.95, "HSE06": 31.02, "PBEsol": 30.37}, "shifts": [{"from": "the substrate's own line", "eV": {"r²SCAN": -0.14, "HSE06": -0.17, "PBEsol": -0.11}, "initial-state_part_in_r²SCAN_eV": -0.3, "final-state_part_in_r²SCAN_eV": 0.16}], "in_r²SCAN": {"bader_charge_without_and_with_the_hole_e": [2.84, 2.74], "range_of_the_like_atoms'_initial-state_shifts_from_this_one_eV": [-0.06, 0.35], "correction_for_the_hole's_images_already_included_eV": 2.18}}, {"line": "O 1s", "atom": "O4", "which_is": "O bonded to H and 2 Ta", "atoms_like_it_with_itself": 2, "bond_lengths_ang": {"H": [0.97], "Ta": [2.09, 2.17]}, "height_over_the_clean_face's_outermost_heavy_atom_ang": -1.8, "binding_energy_eV": {"r²SCAN": 536.95, "HSE06": 537.01, "PBEsol": 536.91}, "shifts": [{"from": "the substrate's own line", "eV": {"r²SCAN": 1.72, "HSE06": 1.7, "PBEsol": 1.57}, "initial-state_part_in_r²SCAN_eV": 0.64, "final-state_part_in_r²SCAN_eV": 1.08}], "in_r²SCAN": {"bader_charge_without_and_with_the_hole_e": [-1.26, -0.81], "correction_for_the_hole's_images_already_included_eV": 2.34}}, {"line": "O 1s", "atom": "O5", "which_is": "O bonded to 2 Ta", "atoms_like_it_with_itself": 10, "bond_lengths_ang": {"Ta": [1.91, 1.98]}, "height_over_the_clean_face's_outermost_heavy_atom_ang": -3.0, "binding_energy_eV": {"r²SCAN": 535.31, "HSE06": 535.36, "PBEsol": 535.36}, "shifts": [{"from": "the substrate's own line", "eV": {"r²SCAN": 0.07, "HSE06": 0.04, "PBEsol": 0.02}, "initial-state_part_in_r²SCAN_eV": 0.02, "final-state_part_in_r²SCAN_eV": 0.05}], "in_r²SCAN": {"bader_charge_without_and_with_the_hole_e": [-1.19, -0.73], "range_of_the_like_atoms'_initial-state_shifts_from_this_one_eV": [-0.2, 0.36], "correction_for_the_hole's_images_already_included_eV": 2.19}}, {"line": "Ta 4f7/2", "atom": "Ta6", "which_is": "Ta bonded to 6 O", "atoms_like_it_with_itself": 3, "bond_lengths_ang": {"O": [1.89, 1.9, 1.9, 2.04, 2.09, 2.1]}, "height_over_the_clean_face's_outermost_heavy_atom_ang": -2.8, "binding_energy_eV": {"r²SCAN": 30.89, "HSE06": 30.97, "PBEsol": 30.28}, "shifts": [{"from": "the substrate's own line", "eV": {"r²SCAN": -0.19, "HSE06": -0.22, "PBEsol": -0.2}, "initial-state_part_in_r²SCAN_eV": -0.33, "final-state_part_in_r²SCAN_eV": 0.14}], "in_r²SCAN": {"bader_charge_without_and_with_the_hole_e": [2.96, 2.86], "range_of_the_like_atoms'_initial-state_shifts_from_this_one_eV": [-0.12, 0.22], "correction_for_the_hole's_images_already_included_eV": 2.23}}, {"line": "O 1s", "atom": "O7", "which_is": "O bonded to 3 Ta", "atoms_like_it_with_itself": 1, "bond_lengths_ang": {"Ta": [2.05, 2.05, 2.17]}, "height_over_the_clean_face's_outermost_heavy_atom_ang": -2.8, "binding_energy_eV": {"r²SCAN": 535.59, "HSE06": 535.69, "PBEsol": 535.64}, "shifts": [{"from": "the substrate's own line", "eV": {"r²SCAN": 0.36, "HSE06": 0.37, "PBEsol": 0.3}, "initial-state_part_in_r²SCAN_eV": 0.22, "final-state_part_in_r²SCAN_eV": 0.14}], "in_r²SCAN": {"bader_charge_without_and_with_the_hole_e": [-1.27, -0.78], "correction_for_the_hole's_images_already_included_eV": 2.24}}], "agreement_of_the_functionals": {"shifts_whose_sign_they_agree_on": 6, "shifts_whose_sign_they_disagree_on": 0, "other_shifts_within_0.1_eV_of_zero_in_one_or_more": 1, "their_mean_span": "0.09 eV, or 12% of the shifts' mean size"}, "structure": {"about": "In Å, with z along the outward normal. The atoms with lines are numbered, and the slab's nearest atoms follow.", "cell_ang": [[11.128, 0.0, 0.0], [-0.443, 11.412, 0.0], [0.0, 0.0, 23.0]], "atoms": ["O1 0.00 0.00 0.00", "O2 5.21 -3.56 0.86", "Ta3 3.15 -1.82 -2.43", "O4 2.08 1.91 -0.62", "O5 5.32 0.71 -1.79", "Ta6 0.66 0.74 -1.62", "O7 5.00 -2.10 -1.60", "H 5.10 -4.11 1.63", "H 2.75 1.32 -0.28", "H -0.36 -0.91 0.00", "O 2.33 -0.52 -1.48", "O 2.04 -2.26 -3.88", "O -0.44 2.27 -1.75", "Ta 4.68 -4.00 -0.90", "O -0.25 -0.63 -2.56", "Ta 4.86 2.37 -2.61", "O 2.94 -3.48 -1.50", "Ta 6.32 -0.76 -2.68", "O 4.36 -0.96 -3.76", "O 1.49 1.22 -3.42", "Ta 2.74 3.98 -0.70", "H 2.16 3.08 1.67", "O 4.66 2.97 -0.59", "O 2.59 3.80 1.20", "H 5.06 2.52 0.16", "O 6.62 -2.35 -3.76", "O 6.87 0.32 -4.04", "O 6.07 -4.61 -2.01", "O 1.03 4.41 -1.30", "O 3.37 3.52 -2.52", "O 4.37 1.63 -4.30"]}, "run_times": ["the ground state of a slab in VASP, in PBEsol and then r²SCAN and then HSE06, with its answer to a field (102 atoms): 2,009 s on 16 vCPUs (Intel Xeon).", "a core hole of a slab in VASP, in PBEsol and then r²SCAN and then HSE06, 9 runs (102 atoms): 589 to 1,132 s each on 16 vCPUs (AMD EPYC, Intel Xeon)."]}